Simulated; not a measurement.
{"formula": "PaSn2Se4", "space_group": "Pbam", "property": "magnetic ground state among collinear orders", "method": {"name": "r²SCAN+rVV10", "program": "dft", "known_error": "On compounds of Ce, Yb and the actinides in our tests, it told rightly whether a magnet has a net moment or is an antiferromagnet in 29 of 41, and gave moments to 30 of 43 that have no magnetic order. Its competing phases and elements may have used any of our builds. Put on one zero, their energies agreed within 0.13 meV per atom in nine of ten, but about one magnetic run in fifty ended in another state."}, "notes": ["The moments are spins alone, and a site's is that within a sphere whose radius is about 0.4 of its atom's shortest bond.", "The values with spin–orbit coupling rest on a further run, with no atom moved and the spins started along c. All the others leave it out.", "Few compounds of Pa have been made, so a missing competing phase is likelier than usual.", "A partly filled 5f shell has several states in r²SCAN, and a calculation can end in one that is up to 0.1 eV per atom above the lowest, with another gap and another ranking of the magnetic orders.", "The moments on protactinium are the spins alone, without the orbital moment, which opposes the spin and is usually as large or larger. The real moments on protactinium, and their order, may be quite different, or they may vanish.", "The fillings of the 5f orbitals in these states weren't compared, so some of the difference between them may not be a coupling of the spins.", "r²SCAN puts the filled 5f levels of protactinium too high and the empty ones too low, so the real gap may be much wider than r²SCAN's.", "With spin–orbit coupling a gap in r²SCAN+rVV10 is usually too narrow, so it needn't be nearer the real one than the gap without."], "caution": "Some of these results are doubtful; see the notes after them.", "values": {"magnetic_order": "antiferromagnetic", "kind_of_order_is_decided_in_this_method": true, "net_moment_μB_per_formula_unit": 0.0, "site_moments_μB": {"Pa": [0.97, -0.97]}, "with_spin_orbit": {"sizes_of_spin_moments_μB": {"Pa": 0.88}}, "without_it_on_the_same_k_points": {"sizes_of_spin_moments_μB": {"Pa": 0.97}}, "list_of_orders": [{"order": "the ground state's order (spins opposed in all of the Pa–Pa pairs at 4.11 Å and none at 7.68 Å)", "energy_meV_per_magnetic_atom": -113}, {"order": "spins opposed in all of the Pa–Pa pairs at 4.11 Å and half at 7.68 Å", "energy_meV_per_magnetic_atom": -112}, {"order": "spins opposed in all of the Pa–Pa pairs at 4.11 Å and all at 7.68 Å", "energy_meV_per_magnetic_atom": -112}, {"order": "spins opposed in none of the Pa–Pa pairs at 4.11 Å and all at 7.68 Å", "energy_meV_per_magnetic_atom": -0.2}, {"order": "parallel spins", "energy_meV_per_magnetic_atom": 0}]}, "structure": {"cell": {"a": 7.925, "b": 13.107, "c": 4.157}, "sites": [["Pa", "2a", 0, 0, 0], ["Sn", "4h", 0.1589, 0.339, 0.5], ["Se", "4g", 0.1198, 0.7946, 0], ["Se", "4h", 0.2422, 0.0408, 0.5]], "relaxed_in": "r²SCAN+rVV10", "starting_structure": "a calculated one from the Alexandria database"}, "ground_state": {"method": "r²SCAN+rVV10", "program": "dft", "energy_above_hull_meV_per_atom": 56}, "notes_on_the_results": {"notes": ["By their coarse meshes of k-points, the list's energies can be several meV off.", "Spins are opposed in all of the Pa–Pa pairs at 4.16 Å. The spins form alternating (001) layers, 4.2 Å apart.", "This is the lowest state found from seven collinear starts. The list's distances and energies, per Pa, are from rougher runs with fewer k-points, on the structure relaxed from parallel spins. With the two compared states relaxed and with the full k-points, this state lies 118 meV per Pa below parallel spins. The list leaves out further states, from +1.4 up. In the list, the state at 0 is a metal.", "The ground state's band edges weren't searched for again with spin–orbit coupling, so its gap with that may be too wide."]}}